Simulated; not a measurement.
{"formula": "CdAlSbSe", "space_group": "R3m", "property": "electronic permittivity and Born charges", "method": {"name": "HSE06 perturbation theory, with the ions held, on the structure from r²SCAN+rVV10", "program": "dft", "known_error": "In our tests of HSE06 on 19 crystals without moments, the electronic permittivity was typically 2% from the measured one, and at worst 35% too low."}, "notes": ["The structure's stability wasn't tested in HSE06.", "The values leave out spin–orbit coupling.", "The remaining notes are on the crystal's structure and ground state.", "Without spin–orbit coupling, a narrow gap in r²SCAN+rVV10 of a compound of Sb, Te, Hg or Tl can be too wide as well as too narrow.", "With spin–orbit coupling a gap in r²SCAN+rVV10 is usually too narrow, so it needn't be nearer the real one than the gap without."], "caution": "Some of these results are doubtful; see the notes after them.", "structure": {"cell": {"a": 4.331, "c": 21.154}, "sites": [["Cd", "3a", 0, 0, 0], ["Al", "3a", 0, 0, 0.4951], ["Sb", "3a", 0, 0, 0.8693], ["Se", "3a", 0, 0, 0.3805]], "relaxed_in": "r²SCAN+rVV10", "starting_structure": "a calculated one, made by putting other elements into a structure from the Materials Project or the Crystallography Open Database and relaxing it with the learned potential PET-OMat"}, "values": {"electronic_permittivity": null, "refractive_index": null, "principal_refractive_indices": null, "birefringence": null, "reflectance_below_the_gap": null, "electronic_polarisability_Å3_per_formula_unit": null, "electronic_permittivity_tensor": null, "born_charges_e": null}, "ground_state": {"method": "r²SCAN+rVV10", "program": "dft", "energy_above_hull_meV_per_atom": 0, "magnetic_order": "none"}, "notes_on_the_results": {"notes": ["The numbers that follow are only as calculated, and are too unsure to count as results. The response to a field didn't converge with the k-points of our usual mesh, nor with those of a finer one.", "Electronic permittivity ε∞, with the ions held: 7.73 in the plane of a and b and 7.72 along c, with a mean of 7.72. Well below the gap and above the vibrations, the mean gives a refractive index of 2.779, and the birefringence is 0.002, with the lower index for a field along c.", "Born charges in e, as means over directions: Cd +2.16, Al +2.09, Sb −1.77 (principal values −1.96, −1.96 and −1.40), Se −2.48 (principal values −3.10, −2.18 and −2.18).", "Where the gap without exact exchange is narrow or closed, as it is here, HSE06's electronic permittivity can be far off."]}, "run_times": {"this_property": ["HSE06 single point (4 atoms, 64 k-points): 12 s on 16 vCPUs (AMD EPYC).", "HSE06 DFPT permittivity and Born charges with their ground state, 2 runs (4 atoms): 2.6 min (64 k-points) and 8.9 min (256 k-points) on 16 vCPUs (Intel Xeon).", "Together these used 3.1 vCPU-hours."]}}